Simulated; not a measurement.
{"series": "Dopants on 1.56% of the P sites of InAlP₂ (3.4×10²⁰ cm⁻³)", "what_changes": "the dopant", "about": "These values are gathered from the members' own records, and the series may have further members that aren't given here. A pair of members is compared in the methods that have both. The methods disagree on it if two put it in opposite orders, each by more than any stated margin, and it's otherwise too close to tell if one is within that margin. Signs are counted likewise. A percentage is null where the mean size is within the margin. Agreement between methods doesn't show that they're right.", "quantities": [{"quantity": "free electrons for each dopant, with holes negative", "methods_and_checks": ["Plane-wave PAW calculations in VASP 6.6.1 (our patched build) of ordered supercells with the undoped lattice, on r²SCAN's structures (with rVV10 in a layered host), with no spin–orbit coupling. Our own script unfolds their bands onto the host's."], "members": [{"member": "C", "note": "In TASK the conduction edge is another state than in the other methods.", "r²SCAN": -1.0, "TASK": -1.0, "LAK": -1.0}, {"member": "O", "note": "In r²SCAN, TASK and LAK it has a moment. In TASK a band edge isn't well defined. In r²SCAN and LAK other states lie between the host's edges, so the cell's own gap is narrower. In TASK the conduction edge is another state than in the other methods.", "r²SCAN": 0.0, "TASK": 0.0, "LAK": 0.0}, {"member": "Si", "note": "In r²SCAN, TASK and LAK it has a moment. In r²SCAN, TASK and LAK other states lie between the host's edges, so the cell's own gap is narrower. In TASK the conduction edge is another state than in the other methods.", "r²SCAN": 0.0, "TASK": 0.0, "LAK": 0.0}, {"member": "S", "note": "In TASK the conduction edge is another state than in the other methods.", "r²SCAN": 1.0, "TASK": 1.0, "LAK": 1.0}, {"member": "Ge", "note": "In r²SCAN, TASK and LAK it has a moment. In r²SCAN, TASK and LAK other states lie between the host's edges, so the cell's own gap is narrower. In TASK the conduction edge is another state than in the other methods.", "r²SCAN": 0.0, "TASK": 0.0, "LAK": 0.0}, {"member": "Se", "note": "In TASK the conduction edge is another state than in the other methods.", "r²SCAN": 1.0, "TASK": 1.0, "LAK": 1.0}, {"member": "Te", "note": "In TASK the conduction edge is another state than in the other methods.", "r²SCAN": 1.0, "TASK": 1.0, "LAK": 1.0}], "agreement": {"margin": 0.15, "all methods": {"on_each_member's_sign": {"agree": 4, "disagree": 0, "too_close_to_tell": 3}, "on_each_pair's_order": {"agree": 15, "disagree": 0, "too_close_to_tell": 6}}, "TASK against r²SCAN": {"on_each_member's_sign": {"agree": 4, "disagree": 0, "too_close_to_tell": 3}, "on_each_pair's_order": {"agree": 15, "disagree": 0, "too_close_to_tell": 6}, "mean_difference": 0.0, "mean_absolute_difference_as_percent_of_the_mean_size": 0.0, "mean_absolute_difference_in_changes_between_members_as_percent_of_their_mean_size": 0.0}, "LAK against r²SCAN": {"on_each_member's_sign": {"agree": 4, "disagree": 0, "too_close_to_tell": 3}, "on_each_pair's_order": {"agree": 15, "disagree": 0, "too_close_to_tell": 6}, "mean_difference": 0.0, "mean_absolute_difference_as_percent_of_the_mean_size": 0.0, "mean_absolute_difference_in_changes_between_members_as_percent_of_their_mean_size": 0.0}}}, {"quantity": "the gap between the cell's own filled and empty bands, at the undoped lattice, in eV", "methods_and_checks": ["Plane-wave PAW calculations in VASP 6.6.1 (our patched build) of ordered supercells with the undoped lattice, on r²SCAN's structures (with rVV10 in a layered host), with no spin–orbit coupling. Our own script unfolds their bands onto the host's. It's over the k-points that were run, and counts the dopant's own bands. It's negative where they overlap, and isn't given where the carriers are clearly free or a band is partly filled. "], "members": [{"member": "C", "note": "In TASK the conduction edge is another state than in the other methods."}, {"member": "O", "note": "In r²SCAN, TASK and LAK it has a moment. In TASK a band edge isn't well defined. In r²SCAN and LAK other states lie between the host's edges, so the cell's own gap is narrower. In TASK the conduction edge is another state than in the other methods.", "r²SCAN": 0.332, "TASK": 0.938, "LAK": 0.611}, {"member": "Si", "note": "In r²SCAN, TASK and LAK it has a moment. In r²SCAN, TASK and LAK other states lie between the host's edges, so the cell's own gap is narrower. In TASK the conduction edge is another state than in the other methods.", "r²SCAN": 0.106, "TASK": 0.154, "LAK": 0.317}, {"member": "S", "note": "In TASK the conduction edge is another state than in the other methods."}, {"member": "Ge", "note": "In r²SCAN, TASK and LAK it has a moment. In r²SCAN, TASK and LAK other states lie between the host's edges, so the cell's own gap is narrower. In TASK the conduction edge is another state than in the other methods.", "r²SCAN": 0.177, "TASK": 0.333, "LAK": 0.513}, {"member": "Se", "note": "In TASK the conduction edge is another state than in the other methods."}, {"member": "Te", "note": "In TASK the conduction edge is another state than in the other methods."}], "agreement": {"margin": 0.01, "all methods": {"on_each_member's_sign": {"agree": 3, "disagree": 0}, "on_each_pair's_order": {"agree": 3, "disagree": 0}}, "TASK against r²SCAN": {"on_each_member's_sign": {"agree": 3, "disagree": 0}, "on_each_pair's_order": {"agree": 3, "disagree": 0}, "mean_difference": 0.27, "mean_absolute_difference_as_percent_of_the_mean_size": 131.7, "mean_absolute_difference_in_changes_between_members_as_percent_of_their_mean_size": 246.9}, "LAK against r²SCAN": {"on_each_member's_sign": {"agree": 3, "disagree": 0}, "on_each_pair's_order": {"agree": 3, "disagree": 0}, "mean_difference": 0.275, "mean_absolute_difference_as_percent_of_the_mean_size": 134.3, "mean_absolute_difference_in_changes_between_members_as_percent_of_their_mean_size": 55.3}}}, {"quantity": "the change in the gap between the host's band edges, at the undoped lattice, in eV", "methods_and_checks": ["Plane-wave PAW calculations in VASP 6.6.1 (our patched build) of ordered supercells with the undoped lattice, on r²SCAN's structures (with rVV10 in a layered host), with no spin–orbit coupling. Our own script unfolds their bands onto the host's. None of these functionals has the carriers' dynamical screening, which narrows a real doped crystal's gap, and only the hybrid has part of their exchange. The gap's narrowing by carriers missed our check: for Si in β-Ga₂O₃ and Zn in GaAs, HSE06 gave only about 12% of that inferred from measurements, and the meta-GGAs about 5%. For 11 isovalent dopants in tetrahedral hosts and In₂O₃, HSE06's change of gap, with the lattice free, always had the measured sign, and a median error of 0.02 eV, or 18% (15 to 34% in the meta-GGAs). It missed our check on the differences between one host's dopants. The array's shape matters. For 147 dopants in two shapes of cell, scaled to one concentration, r²SCAN's change of gap differed by a median of 0.012 eV (28% of it), and for one in ten by over 0.04 eV, or more than its own size. The edges are the host's own, at Γ and at M, and each is the mean of any states that the dopant splits, at one k-point of the cell. Its own states, a split-off one or another valley may lie further into the gap."], "members": [{"member": "C", "note": "In TASK the conduction edge is another state than in the other methods.", "r²SCAN": -0.008, "TASK": -0.002, "LAK": -0.012}, {"member": "O", "note": "In r²SCAN, TASK and LAK it has a moment. In TASK a band edge isn't well defined. In r²SCAN and LAK other states lie between the host's edges, so the cell's own gap is narrower. In TASK the conduction edge is another state than in the other methods.", "r²SCAN": 0.06, "LAK": 0.059}, {"member": "Si", "note": "In r²SCAN, TASK and LAK it has a moment. In r²SCAN, TASK and LAK other states lie between the host's edges, so the cell's own gap is narrower. In TASK the conduction edge is another state than in the other methods.", "r²SCAN": -0.027, "TASK": -0.042, "LAK": -0.026}, {"member": "S", "note": "In TASK the conduction edge is another state than in the other methods.", "r²SCAN": -0.017, "TASK": -0.019, "LAK": -0.017}, {"member": "Ge", "note": "In r²SCAN, TASK and LAK it has a moment. In r²SCAN, TASK and LAK other states lie between the host's edges, so the cell's own gap is narrower. In TASK the conduction edge is another state than in the other methods.", "r²SCAN": -0.042, "TASK": -0.049, "LAK": -0.042}, {"member": "Se", "note": "In TASK the conduction edge is another state than in the other methods.", "r²SCAN": -0.014, "TASK": -0.012, "LAK": -0.013}, {"member": "Te", "note": "In TASK the conduction edge is another state than in the other methods.", "r²SCAN": -0.021, "TASK": -0.026, "LAK": -0.021}], "agreement": {"margin": 0.01, "all methods": {"on_each_member's_sign": {"agree": 6, "disagree": 0, "too_close_to_tell": 1}, "on_each_pair's_order": {"agree": 12, "disagree": 0, "too_close_to_tell": 9}}, "LAK against r²SCAN": {"on_each_member's_sign": {"agree": 6, "disagree": 0, "too_close_to_tell": 1}, "on_each_pair's_order": {"agree": 13, "disagree": 0, "too_close_to_tell": 8}, "mean_difference": -0.000429, "mean_absolute_difference_as_percent_of_the_mean_size": 3.7, "mean_absolute_difference_in_changes_between_members_as_percent_of_their_mean_size": 5.4}, "TASK against r²SCAN": {"on_each_member's_sign": {"agree": 5, "disagree": 0, "too_close_to_tell": 1}, "on_each_pair's_order": {"agree": 7, "disagree": 0, "too_close_to_tell": 8}, "mean_difference": -0.0035, "mean_absolute_difference_as_percent_of_the_mean_size": 28.7, "mean_absolute_difference_in_changes_between_members_as_percent_of_their_mean_size": 63.4}}}, {"quantity": "the change in the gap once the lattice is free, in eV", "methods_and_checks": ["Plane-wave PAW calculations in VASP 6.6.1 (our patched build) of ordered supercells with the undoped lattice, on r²SCAN's structures (with rVV10 in a layered host), with no spin–orbit coupling. Our own script unfolds their bands onto the host's. None of these functionals has the carriers' dynamical screening, which narrows a real doped crystal's gap, and only the hybrid has part of their exchange. The gap's narrowing by carriers missed our check: for Si in β-Ga₂O₃ and Zn in GaAs, HSE06 gave only about 12% of that inferred from measurements, and the meta-GGAs about 5%. For 11 isovalent dopants in tetrahedral hosts and In₂O₃, HSE06's change of gap, with the lattice free, always had the measured sign, and a median error of 0.02 eV, or 18% (15 to 34% in the meta-GGAs). It missed our check on the differences between one host's dopants. The array's shape matters. For 147 dopants in two shapes of cell, scaled to one concentration, r²SCAN's change of gap differed by a median of 0.012 eV (28% of it), and for one in ten by over 0.04 eV, or more than its own size. The edges are the host's own, at Γ and at M, and each is the mean of any states that the dopant splits, at one k-point of the cell. Its own states, a split-off one or another valley may lie further into the gap. To that is added the undoped host's change of gap, in r²SCAN, under the strain that would free the doped cell."], "members": [{"member": "C", "note": "In TASK the conduction edge is another state than in the other methods.", "r²SCAN": -0.028, "LAK": -0.031}, {"member": "O", "note": "In r²SCAN, TASK and LAK it has a moment. In TASK a band edge isn't well defined. In r²SCAN and LAK other states lie between the host's edges, so the cell's own gap is narrower. In TASK the conduction edge is another state than in the other methods.", "r²SCAN": 0.029, "LAK": 0.028}, {"member": "Si", "note": "In r²SCAN, TASK and LAK it has a moment. In r²SCAN, TASK and LAK other states lie between the host's edges, so the cell's own gap is narrower. In TASK the conduction edge is another state than in the other methods.", "r²SCAN": -0.032, "LAK": -0.031}, {"member": "Ge", "note": "In r²SCAN, TASK and LAK it has a moment. In r²SCAN, TASK and LAK other states lie between the host's edges, so the cell's own gap is narrower. In TASK the conduction edge is another state than in the other methods.", "r²SCAN": -0.046, "LAK": -0.046}], "agreement": {"margin": 0.01, "LAK against r²SCAN": {"on_each_member's_sign": {"agree": 4, "disagree": 0}, "on_each_pair's_order": {"agree": 5, "disagree": 0, "too_close_to_tell": 1}, "mean_difference": -0.00075, "mean_absolute_difference_as_percent_of_the_mean_size": 3.7, "mean_absolute_difference_in_changes_between_members_as_percent_of_their_mean_size": 5.7}}}, {"quantity": "the lattice's mean linear strain over the dopants' density, in Å³", "methods_and_checks": ["r²SCAN in VASP 6.6.1 (our patched build): the stress of an ordered supercell, relaxed at the undoped lattice, over the host's stiffness. Against measured lattices, for 17 dopants in Si, Ge, diamond, GaAs, GaSb and two oxides, the median error in the strain over the dopants' density was 0.25 Å³, or 9%, with every sign right, which passed our check. In those oxides, Nb's in SrTiO₃ was 1% too large, and Sn's in In₂O₃ 37% too small. It has no layered host."], "members": [{"member": "C", "note": "In TASK the conduction edge is another state than in the other methods.", "r²SCAN": -7.14}, {"member": "O", "note": "In r²SCAN, TASK and LAK it has a moment. In TASK a band edge isn't well defined. In r²SCAN and LAK other states lie between the host's edges, so the cell's own gap is narrower. In TASK the conduction edge is another state than in the other methods.", "r²SCAN": -5.13}, {"member": "Si", "note": "In r²SCAN, TASK and LAK it has a moment. In r²SCAN, TASK and LAK other states lie between the host's edges, so the cell's own gap is narrower. In TASK the conduction edge is another state than in the other methods.", "r²SCAN": 1.89}, {"member": "Ge", "note": "In r²SCAN, TASK and LAK it has a moment. In r²SCAN, TASK and LAK other states lie between the host's edges, so the cell's own gap is narrower. In TASK the conduction edge is another state than in the other methods.", "r²SCAN": 2.37}]}, {"quantity": "the scattering potential for holes, in eV Å³", "methods_and_checks": ["Plane-wave PAW calculations in VASP 6.6.1 (our patched build) of ordered supercells with the undoped lattice, on r²SCAN's structures (with rVV10 in a layered host), with no spin–orbit coupling. Our own script unfolds their bands onto the host's. The array folds host states near the valence edge onto each other, and the dopant's self-consistent potential mixes them. The scattering potential is the root-mean-square matrix element between those that first become nearly level, about 0.17 eV from the edge and 0.48 Å⁻¹ apart, times the cell's volume. Where a second band is nearly level at the same wavevector, the mean includes the element with it too, which may be zero by symmetry. In the Born approximation the rate of scattering between them goes as its square. It isn't a mobility, and says nothing of scattering between other states. It's left out where the dopant mixes them strongly with further levels. It hasn't been checked against measurements."], "members": [{"member": "C", "note": "In TASK the conduction edge is another state than in the other methods.", "r²SCAN": 50.0, "TASK": 59.0, "LAK": 55.0}, {"member": "Si", "note": "In r²SCAN, TASK and LAK it has a moment. In r²SCAN, TASK and LAK other states lie between the host's edges, so the cell's own gap is narrower. In TASK the conduction edge is another state than in the other methods.", "r²SCAN": 200.0, "TASK": 220.0, "LAK": 180.0}, {"member": "Ge", "note": "In r²SCAN, TASK and LAK it has a moment. In r²SCAN, TASK and LAK other states lie between the host's edges, so the cell's own gap is narrower. In TASK the conduction edge is another state than in the other methods.", "r²SCAN": 230.0, "LAK": 220.0}], "agreement": {"margin": 10.0, "all methods": {"on_each_member's_sign": {"agree": 3, "disagree": 0}, "on_each_pair's_order": {"agree": 3, "disagree": 0}}, "LAK against r²SCAN": {"on_each_member's_sign": {"agree": 3, "disagree": 0}, "on_each_pair's_order": {"agree": 3, "disagree": 0}, "mean_difference": -8.33, "mean_absolute_difference_as_percent_of_the_mean_size": 7.3, "mean_absolute_difference_in_changes_between_members_as_percent_of_their_mean_size": 13.9}, "TASK against r²SCAN": {"on_each_member's_sign": {"agree": 2, "disagree": 0}, "on_each_pair's_order": {"agree": 1, "disagree": 0}, "mean_difference": 14.5, "mean_absolute_difference_as_percent_of_the_mean_size": 11.6, "mean_absolute_difference_in_changes_between_members_as_percent_of_their_mean_size": 7.3}}}, {"quantity": "the Fermi level's depth into the conduction band, in eV", "methods_and_checks": ["Plane-wave PAW calculations in VASP 6.6.1 (our patched build) of ordered supercells with the undoped lattice, on r²SCAN's structures (with rVV10 in a layered host), with no spin–orbit coupling. Our own script unfolds their bands onto the host's. The rise of the absorption edge, or of the Fermi level over the valence edge, missed our check: for 10 donors in oxides and GaN, HSE06's was always above the measured one, by a median of 0.24 eV, or 82%, and the meta-GGAs' by 0.23 to 0.29 eV. It had the right order in 39 of the 41 pairs of one lab's samples that differ by over 0.05 eV. Between two shapes of cell, for 120 donors and acceptors in r²SCAN, the dopant's effect on the Fermi level differed by a median of 0.006 eV (2% of its depth), and for one in ten by over 0.04 eV (9%). Its effect on the mass differed by under 4% of the mass for nine in ten."], "members": [{"member": "S", "note": "In TASK the conduction edge is another state than in the other methods.", "r²SCAN": 0.175, "TASK": 0.323, "LAK": 0.163}, {"member": "Se", "note": "In TASK the conduction edge is another state than in the other methods.", "r²SCAN": 0.176, "TASK": 0.325, "LAK": 0.165}, {"member": "Te", "note": "In TASK the conduction edge is another state than in the other methods.", "r²SCAN": 0.177, "TASK": 0.327, "LAK": 0.165}], "agreement": {"margin": 0.03, "all methods": {"on_each_member's_sign": {"agree": 3, "disagree": 0}, "on_each_pair's_order": {"agree": 0, "disagree": 0, "too_close_to_tell": 3}}, "TASK against r²SCAN": {"on_each_member's_sign": {"agree": 3, "disagree": 0}, "on_each_pair's_order": {"agree": 0, "disagree": 0, "too_close_to_tell": 3}, "mean_difference": 0.149, "mean_absolute_difference_as_percent_of_the_mean_size": 84.7, "mean_absolute_difference_in_changes_between_members_as_percent_of_their_mean_size": null}, "LAK against r²SCAN": {"on_each_member's_sign": {"agree": 3, "disagree": 0}, "on_each_pair's_order": {"agree": 0, "disagree": 0, "too_close_to_tell": 3}, "mean_difference": -0.0117, "mean_absolute_difference_as_percent_of_the_mean_size": 6.6, "mean_absolute_difference_in_changes_between_members_as_percent_of_their_mean_size": null}}}, {"quantity": "the electrons' optical mass, in free electron masses", "methods_and_checks": ["Plane-wave PAW calculations in VASP 6.6.1 (our patched build) of ordered supercells with the undoped lattice, on r²SCAN's structures (with rVV10 in a layered host), with no spin–orbit coupling. Our own script unfolds their bands onto the host's. The masses missed our check against measured plasma energies: for 10 pairs of host and dopant, HSE06's median error was 32%, and the meta-GGAs' 19 to 34%. In HSE06, Mo in In₂O₃ got no mass, and counts as a miss. P in Ge was within 1%, Sn in In₂O₃ about 10% too light, C in GaAs 45% too heavy, and Nb in SrTiO₃ 65% too light. Two labs' masses for Al in ZnO themselves differ by a factor of 1.8. Between two shapes of cell, for 120 donors and acceptors in r²SCAN, the dopant's effect on the Fermi level differed by a median of 0.006 eV (2% of its depth), and for one in ten by over 0.04 eV (9%). Its effect on the mass differed by under 4% of the mass for nine in ten."], "members": [{"member": "S", "note": "In TASK the conduction edge is another state than in the other methods.", "r²SCAN": 0.434, "TASK": 0.51, "LAK": 0.459}, {"member": "Se", "note": "In TASK the conduction edge is another state than in the other methods.", "r²SCAN": 0.429, "TASK": 0.504, "LAK": 0.453}, {"member": "Te", "note": "In TASK the conduction edge is another state than in the other methods.", "r²SCAN": 0.429, "TASK": 0.509, "LAK": 0.454}], "agreement": {"margin": 0.03, "all methods": {"on_each_member's_sign": {"agree": 3, "disagree": 0}, "on_each_pair's_order": {"agree": 0, "disagree": 0, "too_close_to_tell": 3}}, "TASK against r²SCAN": {"on_each_member's_sign": {"agree": 3, "disagree": 0}, "on_each_pair's_order": {"agree": 0, "disagree": 0, "too_close_to_tell": 3}, "mean_difference": 0.077, "mean_absolute_difference_as_percent_of_the_mean_size": 17.9, "mean_absolute_difference_in_changes_between_members_as_percent_of_their_mean_size": null}, "LAK against r²SCAN": {"on_each_member's_sign": {"agree": 3, "disagree": 0}, "on_each_pair's_order": {"agree": 0, "disagree": 0, "too_close_to_tell": 3}, "mean_difference": 0.0247, "mean_absolute_difference_as_percent_of_the_mean_size": 5.7, "mean_absolute_difference_in_changes_between_members_as_percent_of_their_mean_size": null}}}, {"quantity": "the electrons' optical mass over that of the undoped host's rigid bands with as many, less one, in %", "methods_and_checks": ["Plane-wave PAW calculations in VASP 6.6.1 (our patched build) of ordered supercells with the undoped lattice, on r²SCAN's structures (with rVV10 in a layered host), with no spin–orbit coupling. Our own script unfolds their bands onto the host's. Between two shapes of cell, for 120 donors and acceptors in r²SCAN, the dopant's effect on the Fermi level differed by a median of 0.006 eV (2% of its depth), and for one in ten by over 0.04 eV (9%). Its effect on the mass differed by under 4% of the mass for nine in ten."], "members": [{"member": "S", "note": "In TASK the conduction edge is another state than in the other methods.", "r²SCAN": 2.0, "TASK": 1.0, "LAK": 2.0}, {"member": "Se", "note": "In TASK the conduction edge is another state than in the other methods.", "r²SCAN": 1.0, "TASK": 0.0, "LAK": 1.0}, {"member": "Te", "note": "In TASK the conduction edge is another state than in the other methods.", "r²SCAN": 1.0, "TASK": 1.0, "LAK": 1.0}], "agreement": {"margin": 8.0, "all methods": {"on_each_member's_sign": {"agree": 0, "disagree": 0, "too_close_to_tell": 3}, "on_each_pair's_order": {"agree": 0, "disagree": 0, "too_close_to_tell": 3}}, "TASK against r²SCAN": {"on_each_member's_sign": {"agree": 0, "disagree": 0, "too_close_to_tell": 3}, "on_each_pair's_order": {"agree": 0, "disagree": 0, "too_close_to_tell": 3}, "mean_difference": -0.667, "mean_absolute_difference_as_percent_of_the_mean_size": null, "mean_absolute_difference_in_changes_between_members_as_percent_of_their_mean_size": null}, "LAK against r²SCAN": {"on_each_member's_sign": {"agree": 0, "disagree": 0, "too_close_to_tell": 3}, "on_each_pair's_order": {"agree": 0, "disagree": 0, "too_close_to_tell": 3}, "mean_difference": 0.0, "mean_absolute_difference_as_percent_of_the_mean_size": null, "mean_absolute_difference_in_changes_between_members_as_percent_of_their_mean_size": null}}}]}